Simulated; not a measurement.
{"formula": "MnPt3O6", "space_group": "Cmmm", "property": "lattice thermal conductivity", "of": {"temperature_K": 600}, "method": {"name": "the phonons' Boltzmann equation with three-phonon, four-phonon and isotope scattering but none by spins, and wave-like tunnelling between branches, on forces from r²SCAN+U", "program": "The DFT code, phono3py 4.13 and FourPhonon 1.3, with our own scripts for the force constants", "known_error": "In our test of r²SCAN near 300 K on 44 crystals that are bonded in three dimensions, it lay typically 13% above single crystals' measured values and 50% above polycrystals', and one in ten was off by a factor of 2. None of those was a metal or a magnet, or held hydrogen."}, "notes": ["The crystal is taken as perfectly ordered, and any mixing of its elements on one kind of site, as in a solid solution, would usually lower the conductivity, and greatly if their masses differ widely.", "The conductivity is a mean over directions, for the perfect lattice as it is at 0 K, whether or not that survives to this temperature.", "The force constants were fitted to the forces in 64 randomly displaced supercells, with Born charges found by perturbation theory with PBEsol+U, on the crystal as relaxed in that, with a U of 3.9 eV on Mn.", "The forces are those of the antiferromagnetic state that was calculated, at 0 K. Heat that the spins carry is left out, and so is their scattering of phonons. That scattering would lower the lattice's part, above all where the spins are disordered. In our test at 300 K, MnF₂, MnO and MnTe, and NiO and Fe₂O₃ with a U, came out at 0.7 to 1.4 times their measured conductivities, but Cr₂O₃ at 3.4 times.", "The strongest bonds set the cubic forces' share, which says little of a loosely held atom.", "The carriers' medians are weighted by the heat that each mode carries, and that of the free path needn't be the product of the other two. These medians follow whichever modes still carry the heat, so more scattering can raise them.", "Branches are counted from the lowest at each wavevector.", "The phonons' mesh has 910 wavevectors, and a listed mode's share of the heat is that of all its equivalent wavevectors together. The modes nearest Γ also stand for the longer waves that the mesh misses, so their shares, and those of the lowest frequencies, depend on the mesh.", "Tunnelling between branches is in the conductivity, and is left out of the shares of the heat and of the medians.", "The grains' walls are taken to scatter every phonon. The values by axis within one grain have the bulk crystal's tunnelling.", "An element's sites are numbered in the order in which the structure lists them.", "The heat capacity and the diffusivity too are the vibrations' alone.", "Wavevectors q are in the reciprocal axes of the conventional cell. After ≡ comes the shortest equivalent one.", "The values leave out spin–orbit coupling.", "The remaining notes are on the crystal's structure and ground state.", "In our tests on oxides of divalent Mn or Ni, the gap in r²SCAN with a U was mostly too narrow, by up to 1.8 eV.", "r²SCAN+U can choose the wrong magnetic order, or give one to a crystal that really has none."], "structure": {"cell": {"a": 7.153, "b": 10.042, "c": 3.185}, "sites": [["Mn", "2a", 0, 0, 0], ["Pt", "2b", 0.5, 0, 0], ["Pt", "4f", 0.25, 0.25, 0.5], ["O", "4j", 0, 0.1534, 0.5], ["O", "8p", 0.2102, 0.372, 0]], "relaxed_in": "r²SCAN+U (U = 1.7 eV on Mn)", "starting_structure": "a calculated one from the Materials Project"}, "values": {"conductivity_W_per_m_K": 14, "conductivity_by_axis_W_per_m_K": {"a": 14, "b": 10, "c": 18}, "isotopically_pure_conductivity_W_per_m_K": 14, "conductivity_in_100_nm_grains_W_per_m_K": 8.2, "conductivity_by_axis_within_one_100_nm_grain_W_per_m_K": {"a": 7.4, "b": 6.3, "c": 11}, "frequency_below_which_heat_is_carried_in_100_nm_grains_cm-1": {"50%": 98, "90%": 252}, "percent_of_heat_by_the_lowest_three_branches_in_100_nm_grains": 60, "lattice_thermal_diffusivity_mm2_per_s": 4.2, "isochoric_heat_capacity_MJ_per_m3_K": 3.32, "heat_carriers": {"median_free_path_nm": 61, "median_speed_km_per_s": 2.9, "median_lifetime_ps": 16, "percent_of_heat_capacity_that_carries_half_the_heat": 0.96}, "frequency_below_which_heat_is_carried_cm-1": {"50%": 67, "90%": 191}, "percent_of_heat_by_frequency_cm-1": {"0 to 50": 35, "50 to 100": 34, "100 to 150": 14, "150 to 200": 8, "200 to 250": 3, "250 to 300": 0, "300 to 350": 0, "350 to 400": 1, "over 400": 4}, "percent_of_heat_by_branch": {"1": 24, "2": 27, "3": 24, "4": 4, "5": 3, "6": 2, "7 to 30": 17}, "modes_that_carry_the_most_heat": [{"branch": 1, "at": "q = (1/7, 0, 0)", "equivalent_wavevectors": 2, "frequency_cm-1": 17, "speed_km_per_s": 2.5, "lifetime_ps": 730, "percent_of_heat": 4.5}, {"branch": 3, "at": "q = (0, 0, 1/13)", "equivalent_wavevectors": 2, "frequency_cm-1": 44, "speed_km_per_s": 5.2, "lifetime_ps": 110, "percent_of_heat": 3.8}, {"branch": 2, "at": "q = (0, 0, 1/13)", "equivalent_wavevectors": 2, "frequency_cm-1": 20, "speed_km_per_s": 2.5, "lifetime_ps": 420, "percent_of_heat": 3.4}, {"branch": 3, "at": "q = (1/7, 0, 1/13)", "equivalent_wavevectors": 4, "frequency_cm-1": 54, "speed_km_per_s": 5.1, "lifetime_ps": 47, "percent_of_heat": 2.3}, {"branch": 2, "at": "q = (0, 1/5, 1/13)", "equivalent_wavevectors": 4, "frequency_cm-1": 31, "speed_km_per_s": 3.1, "lifetime_ps": 110, "percent_of_heat": 2.0}, {"branch": 3, "at": "q = (0, 1/5, 0)", "equivalent_wavevectors": 2, "frequency_cm-1": 38, "speed_km_per_s": 5.7, "lifetime_ps": 61, "percent_of_heat": 1.9}, {"branch": 1, "at": "q = (1/7, 1/5, 1/13)", "equivalent_wavevectors": 8, "frequency_cm-1": 34, "speed_km_per_s": 2.9, "lifetime_ps": 61, "percent_of_heat": 1.7}, {"branch": 2, "at": "q = (1/7, 1/5, 0)", "equivalent_wavevectors": 4, "frequency_cm-1": 28, "speed_km_per_s": 3.0, "lifetime_ps": 93, "percent_of_heat": 1.5}], "heat_capacity_weighted_anharmonic_linewidth_percent_of_frequency": 1.7, "cubic_forces_at_classical_thermal_displacements_percent_of_harmonic": 17, "four_phonon_percent_of_heat_carrying_phonons_scattering": 11, "tunnelling_percent_of_conductivity": 2}, "ground_state": {"method": "r²SCAN+U", "program": "dft", "energy_above_hull_meV_per_atom": 0, "magnetic_order": "antiferromagnetic"}, "notes_on_the_results": {"notes": ["The conductivity would be 15% higher without four-phonon scattering, and unchanged in the relaxation-time approximation.", "Our own correction for the longest sound waves, which phono3py's mesh samples poorly, gives 13% of the conductivity.", "Tunnelling isn't calculated again for the mean values without four-phonon scattering, with one isotope of each element and in grains, but is held at 0.29 W/(m K).", "By the fitted force constants, the lowest optical mode at Γ is 118 cm⁻¹, with 74% of its kinetic energy on Mn and 25% on Pt (24% on Pt2); and the lowest mode of the waves that double the cell, at the zone-boundary point q = (1, 0, 0) ≡ (0, 1, 0), is 53 cm⁻¹, moving the atoms mostly along c, with 84% of its kinetic energy on Pt (84% on Pt2) and 16% on O (12% on O2).", "A separate calculation of its harmonic spectrum, by frozen waves, found no imaginary mode at its own wavevectors."]}, "run_times": {"this_property": ["Drawing of randomly displaced supercells: 2 s on 4 vCPUs (AMD EPYC).", "r²SCAN+U single point, 68 runs (spin-polarised): from 66 s (60 atoms, 24 k-points) to 5.7 min (100 atoms, 36 k-points) on 16 vCPUs (AMD EPYC), summing to 2.8 h.", "PBEsol+U single point, 4 runs (20 atoms, spin-polarised): from 9 s (3×3×3 k-mesh, light settings) to 17 s (48 k-points) on 4 vCPUs (AMD EPYC), summing to 45 s.", "PBEsol+U single point, 2 runs (20 atoms, spin-polarised): 11 s (192 k-points) and 12 s (6×6×6 k-mesh) on 16 vCPUs (AMD EPYC).", "PBEsol+U search for the lowest filling of the orbitals, 2 runs (20 atoms, 16 k-points, spin-polarised, light settings): 9 to 10 s each on 4 vCPUs (AMD EPYC).", "PBEsol+U relaxation (20 atoms, 75 k-points, spin-polarised, 5 steps): 20 s on 16 vCPUs (AMD EPYC).", "PBEsol+U single point with band energies, 3 runs (20 atoms, 192 k-points, spin-polarised): from 12 s (bands at 10 k-points) to 25 s (bands at 103 k-points) on 16 vCPUs (AMD EPYC), summing to 53 s.", "PBEsol+U DFPT permittivity and Born charges with their ground state (20 atoms, 192 k-points, 8×8×8 k-mesh for the field's response in a reduced basis, spin-polarised): 6.3 min on 32 vCPUs (AMD EPYC).", "phono3py and FourPhonon, phonon Boltzmann transport with three-phonon scattering and randomly sampled four-phonon processes, after a fit of force constants to given forces (10 atoms, 910 three-phonon q-points): 3.4 min on 16 vCPUs (AMD EPYC).", "Together these used 49 vCPU-hours."]}}